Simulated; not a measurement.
{"formula": "Zn(NH3)CO3", "space_group": "Pna2_1", "property": "point defect", "of": {"defect": "Zn on N's site"}, "method": {"name": "r²SCAN+rVV10 supercell at one k-point, searched from several starting structures in PBEsol, corrected for its size, and set against HSE06's band edges", "program": "VASP 6.6.1, with our DFT code for the band edges and the permittivity, and pydefect 0.10.1 for the correction"}, "notes": ["Charges from +1 to −3 were calculated, in a supercell of 72 atoms whose images lie 9.2 Å apart. There, at one mean-value k-point, away from Γ, VASP relaxed 14 defect structures with PBEsol, and then, with r²SCAN+rVV10, the best at each charge that the defect held. A relaxation stops, often at its first step in the second functional, once it is predicted to gain under 4 meV more in the first or 8 meV in the second, and that gain is counted. One that runs out of steps may have up to 50 meV left. The size correction (after Kumagai and Oba) uses a static permittivity of 4.5 to 5.2 by axis.", "Only the nearest neighbours are listed, so longer bonds may be left out.", "The remaining notes are on the crystal's structure and ground state.", "The gap in r²SCAN+rVV10 is typically 20 to 30% too narrow, by our tests."], "caution": "Some of these results are doubtful; see the notes after them.", "structure": {"cell": {"a": 9.197, "b": 7.544, "c": 5.256}, "sites": [["Zn", "4a", 0.1426, 0.1825, 0], ["C", "4a", 0.122, 0.8616, 0.2578], ["O", "4a", 0.0148, 0.1065, 0.7241], ["O", "4a", 0.1606, 0.7188, 0.3731], ["O", "4a", 0.218, 0.9687, 0.1745], ["N", "4a", 0.0607, 0.3455, 0.2605], ["H", "4a", 0.0446, 0.6304, 0.7112], ["H", "4a", 0.0612, 0.2818, 0.4321], ["H", "4a", 0.11, 0.4654, 0.2861]], "relaxed_in": "r²SCAN+rVV10", "starting_structure": "a calculated one from the Materials Project"}, "values": {"stable_charges": null, "transition_levels": null, "formation_energy_with_fermi_level_at_valence_band_top_eV": null, "formation_energy_with_fermi_level_in_mid_gap_eV": null}, "ground_state": {"method": "r²SCAN+rVV10", "program": "our DFT code", "energy_above_hull_meV_per_atom": 3, "magnetic_order": "none"}, "notes_on_the_results": {"notes": ["The band edges are HSE06's, by our DFT code, 5.8 eV apart. Aligned by the mean electrostatic potential, HSE06's valence-band top lies 0.92 eV below r²SCAN+rVV10's, and its conduction-band bottom 0.55 eV above r²SCAN+rVV10's, whose gap is 4.33 eV with the supercell's settings. Unless it is said below, a deep level stays put while those edges move, so its depth changes by that edge's shift.", "The defect's levels aren't settled, since at a charge of −3 the whole cell rearranged.", "The study goes on without counting those runs of the defect, so none of the numbers below is settled. That leaves no calculated state at a charge of −3, though one there may be stable. It may lie far lower, so any formation energy below may be far too high, and any charge beyond those that were calculated is a guess. As the Fermi level rises through the gap, the defect's charge goes from +1 to −1. (+1/−1) lies 3.67 eV above the valence-band top and 2.13 eV below the conduction-band bottom. It takes more than one electron at once (negative U), and there the charge 0 lies 0.11 eV higher with its electron self-trapped (and its self-interaction taken out).", "At a charge of −1, it has 3 H at 1.56 to 1.74 Å, where N had 3 H at 1.02 Å, and lies 1.0 Å off the site, and one H atom has moved 2.0 Å off its site. At a charge of +1, it has 1 H at 1.62 Å, where N had 3 H at 1.02 Å (of which 2 H are now 3.12 to 3.29 Å away), and lies 1.9 Å off the site, and 3 H atoms have moved 1.2 to 1.3 Å off their sites.", "Formation energy, not settled: 3.80 eV with the Fermi level in mid-gap (0.90 eV at the valence-band top and 2.44 eV at the conduction-band bottom), with chemical potentials, counted from the elements at 0 K, of −0.94 eV for Zn and −0.34 eV for N, in equilibrium with elemental C, solid ZnO from the Materials Project, solid ZnCO₃ from the Materials Project, solid NH₄CH₂O₂N from the Materials Project and solid (NH₄)₂CO₃·H₂O from OQMD. By these energies the crystal can't form from H₂, N₂ and O₂ at 1000 K and 1 bar (−0.71 eV for H, −1.03 eV for N and −1.10 eV for O), so, of the growths that its competing phases allow, the one that needs the least of those gases is taken, whether or not it is the best. These energies put the crystal 3 meV per atom above its competing phases of other formulas, which is within the functional's error, so it is taken as level with them, which narrows the chemical potentials' range or fixes them.", "At a charge of 0 the defect can capture a hole from the valence-band top, which frees 3.78 eV. Its luminescence isn't settled, since its levels aren't, so these numbers are only for information. The atoms then move, by 5.5 amu^½ Å in mass-weighted distance, and give 1.49 eV to phonons, so the emission peaks at 2.29 eV. Of that relaxation, 0.39 eV is the correction for the cell's size, mostly for the ions' polarisation beyond it. The motion and its forces are only those within the cell. By the forces that set off that motion, the phonons' mean energy is 72 meV, and so the Huang–Rhys factor is 21. That makes the band 0.77 eV wide at half its height in the cold, and 0.82 eV at 300 K. The two states' parabolas cross 0.88 eV up, which is the classical barrier to capture without light. Any error in HSE06's gap passes into these energies. This capture is at the level (+1/0), 3.78 eV above the valence-band top and 2.03 eV below the conduction-band bottom. That isn't among the levels above, since the state at a charge of 0 misses being stable by 0.11 eV where it comes nearest. In that state the electron traps itself. 55% of its orbital is on one Zn, with 24% in all on three O nearby. The Zn's 3 bonds to O, of 1.86 to 1.89 Å, lengthen by between 0.14 and 0.20 Å. The Zn moves 0.64 Å relative to those neighbours.", "At a charge of +1 and −3 at least one starting structure didn't settle, or rearranged the whole cell, and is left out.", "These further numbers aren't settled. A state at a charge of −3 isn't counted, since the whole cell rearranged. If it is counted, then by r²SCAN+rVV10's own states, at +1, 0, −1 and −3, without the trapped one, (−1/−3) lies 0.37 eV below the conduction-band bottom."], "on_the_method": {"known_error": "This sort of defect wasn't checked systematically, but donors' levels deeper than 0.1 eV were 0.4 eV from measured ones on average, and anion vacancies' 0.6 eV; formation energies were 0.5 eV off for Schottky and Frenkel pairs, nearly all in halides, and a like calculation of neutral oxygen vacancies was 0.8 eV off."}}, "run_times": {"this_property": ["Our DFT code, r²SCAN single point (36 atoms, 45 k-points): 16 s on 4 vCPUs (AMD EPYC).", "Our DFT code, r²SCAN single point (36 atoms, 120 k-points): 16 s on 16 vCPUs (AMD EPYC).", "Our DFT code, r²SCAN single point with band energies (36 atoms, 45 k-points, bands at 54 k-points): 19 s on 16 vCPUs (AMD EPYC).", "Our DFT code, r²SCAN single point with band energies (36 atoms, 45 k-points, bands at 4 k-points): 25 s on 4 vCPUs (AMD EPYC).", "Our DFT code, HSE06 single point (36 atoms, 18 k-points): 58 s on 16 vCPUs (AMD EPYC).", "Our DFT code, r²SCAN single point with band energies (36 atoms, 64 k-points, bands at 4 k-points): 11 s on 16 vCPUs (AMD EPYC).", "Our DFT code, r²SCAN DFPT Γ-point phonons, permittivity and Born charges with their ground state (36 atoms, 45 k-points, further k-points of its own for the field's response): 84 s on 16 vCPUs (AMD EPYC).", "pydefect, finite-size charge corrections, 24 runs: 2 to 4 s each on 4 vCPUs, summing to 58 s.", "Its runs, timed or not, include those on the perfect crystal, and any on an element, but not those behind its hull of competing phases."]}}